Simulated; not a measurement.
{"subject": "A step of wet etching: the Si–O bond of Si(OH)₂F–OH, attacked in water by HF, with 3 further water molecules", "context": "The molecule can be a dissolved product of etching. The etchant is met in dilute HF. Clusters and etchants are crossed systematically, so this needn't be a workable etch, and one step's rate isn't a film's etch rate.", "cluster_smiles": "O[Si:1](O)(F)[OH:2]", "etchant_smiles": "[FH:3]", "numbered_atoms": "1 is the centre, 2 leaves it, and 3 or an atom like it attacks. Protons on N, O, S and halogens are free to move, so the names are of the starting forms.", "total_charge": 0, "method": {"search": "A learned potential (OrbMol-v2), with a correction for the solvent that we fitted to DFT, searched at random for the complexes, intermediates and saddles, with protons passing directly or by way of the other molecules. It kept only paths on which the named etchant breaks the named bond, though a water may bind the centre too, and which leave the cluster's other bonds whole. So an attack by another of the molecules, on another bond or on a capping group may be faster. Most of that search ran on a quicker network that we taught to copy the potential, which then refined the lowest. All structures are closed shells, so no path by way of radicals, or of the solid's own electrons and holes, was searched.", "structures_and_vibrations": "B3LYP-D4 in PySCF, in a C-PCM continuum of water with SMD's radii (but at least 2 Å for metals), then converged the lowest candidates, followed each saddle downhill to both its ends by relaxations in short steps, and gave the vibrations, by differences of its forces. Its basis is def2-SVP on H to F, and def2-TZVP on heavier atoms without the main groups' f functions, with diffuse functions on N, chalcogens and halogens. Every structure, vibration and energy here is from DFT or beyond. ", "energies": "Final energies are single points by PySCF, in the def2-TZVPD basis with density fitting, in SMD's continuum of water at 25 °C, with SMD18's radii for Br and I and at least 2 Å for each metal. Elements past Kr have def2's scalar-relativistic core potentials, and there is no other relativity, no spin–orbit coupling and no counterpoise correction. The second continuum is C-PCM, with 1.2 times the van der Waals radii (1.32 Å for H, and at least 2.4 Å for metals) and no surface tensions. The values in a vacuum are on the same structures. There most ions with two or more negative charges don't bind their last electrons, which only the basis holds in. CCSD(T) is a composite estimate of its basis limit in a vacuum, with ωB97M-V's solvation energy added: Hartree–Fock in quadruple zeta, MP2's correlation extrapolated from triple and quadruple zeta (both by PySCF), and Psi4's DLPNO-CCSD(T) less its local MP2 in triple zeta, with its normal cut-offs, but for a tight one on pairs and looser ones on triples. The bases are jun-cc-pV(n+d)Z for H, B to F and Al to Cl, cc-pwCVnZ for the d block, and aug-cc-pwCVnZ less its highest diffuse shell for the heavier p block, with core potentials from Cu on. The d block's outer cores and the heavier p block's d shells are correlated, and other cores are frozen. On 14 small reactions of ours, the local approximation was 0.014 eV (0.6% of their mean size) from canonical CCSD(T) on average, and at most 0.04 eV (3%), and bound every complex a little too weakly.", "charges_and_bond_orders": "Charges, Wiberg's bond orders (both in intrinsic atomic orbitals) and frontier levels are ωB97M-V's in SMD. Atoms are numbered by their lines in that point's own structure, and angles are in degrees.", "free_energies": "A free energy adds to each method's energy the zero-point and thermal terms of a rigid rotor and harmonic oscillator, with Grimme's free-rotor entropy for soft modes, at 1 mol/L. Each state is the lowest arrangement that was found for it, with no symmetry number or entropy of conformers, so values are for one bond. Changes of conformer and of hydrogen bonds, the moves of protons away from an intermediate's centre or within the reactants' and products' complexes, and a metal's uptake of water are all taken to be fast.", "barriers_and_rates": "The barrier is the largest rise in free energy along the path, from the separate reactants, their complex, or any intermediate that is reached before that rise's top. B3LYP-D4, with estimated thermal terms, judges which minima off the path are so reached. But where such a minimum seemed deep enough to raise the barrier, and its way in lay within about 30 kJ/mol of that top, ωB97M-V at 25 °C settles it for all methods. Every method's barrier is along the path that is lowest by ωB97M-V, which needn't be its own lowest. Rates are Eyring's, with no tunnelling or recrossing. The continuum is that of pure water at 25 °C at every temperature, which is a rough stand-in for a hot or concentrated bath, and its own entropy is counted in the energy. Bringing molecules together costs a gas's entropy here, so a barrier from the separate reactants probably grows too fast with temperature, by roughly 15 kJ/mol in 100 K, and these rates give no reliable activation energy."}, "known_errors": "These calculations missed their check against measurements, in every method. On 31 measured rates of molecules in water, ωB97M-V's barriers are 13 kJ/mol (17%) off on average, which is over a hundredfold in rate. It orders 49 of 53 clearly different pairs of molecules' rates rightly, but its differences are about as far off as the measured ones are large. Against 19 etch rates of Si, Ge and their compounds, each taken as one site's barrier, it's 27 kJ/mol (30%) off, and orders only 16 of 21 clear pairs rightly, so it doesn't predict selectivities. Its 22 activation energies are 30 kJ/mol (51%) too low on average. No molecule tested an oxidation, fluoride's attack on Si, or any bond of Si or Ge but Si–O, and nothing tested HfO₂, ZrO₂, a low-k film or any III–V compound but AlN. For Si–O bonds, ωB97M-V's barriers are 13 kJ/mol (19%) too high on average for four methylsiloxanes with H₃O⁺ and OH⁻, but 30 (30%) too low against six etch rates of silica. In our own tests, three new searches in place of the one, with an earlier and less thorough way of following them up, moved 102 barriers by 4 kJ/mol (6%) on average, 13 of them by over 10, and by at most 26. Converging and vibrating the structures again in a triple-zeta basis on every atom moved 21 smaller cases' barriers by 1.2 kJ/mol (1.4%) on average, and by at most 4. The forces leave out the grid's response. Adding it, on a finer grid, moved 34 structures' free energies by 0.3 kJ/mol on average (0.4% of a typical barrier), and by at most 3.", "separate_reactants": {"about": "The zero of every level is the cluster alone at 1 mol/L, and the etchant together with its waters at 1 mol/L, each in the continuum.", "cluster": {"centre": "Si2", "centre's_charge": 2.03, "centre's_neighbours": [{"atoms": "Si2–O4", "group": "OH, which leaves", "length_ang": 1.617, "bond_order": 0.77, "charge": -0.91, "hydrogen_bonds_accepted": 0}, {"atoms": "Si2–O1", "group": "OH", "length_ang": 1.621, "bond_order": 0.77, "charge": -0.91, "hydrogen_bonds_accepted": 0, "angle_from_the_leaving_atom": 104}, {"atoms": "Si2–O3", "group": "OH", "length_ang": 1.624, "bond_order": 0.77, "charge": -0.92, "hydrogen_bonds_accepted": 0, "angle_from_the_leaving_atom": 110}, {"atoms": "Si2–F5", "group": "F", "length_ang": 1.612, "bond_order": 0.62, "charge": -0.59, "hydrogen_bonds_accepted": 0, "angle_from_the_leaving_atom": 111}], "highest_filled_eV": -11.903, "lowest_empty_eV": 0.567}, "etchant_with_its_waters": {"molecules": "HF + 3 H₂O", "highest_filled_eV": -11.694}}, "mechanism": "associative: the centre takes a new group, and the bond breaks afterwards", "lowest_path_found": [{"point": "the reactants' complex", "molecules": "SiH₃O₃F + HF + 3 H₂O", "free_energy_at_25_C_kJ_per_mol": {"ωB97M-V": 16.4, "PBE0-D3(BJ)": 9.1, "r²SCAN-D4": 7.4, "LC-ωPBE-D3(BJ)": 15.2, "CCSD(T)": 20.6, "ωB97M-V in C-PCM": 18.9}, "energy_without_thermal_terms_by_ωB97M-V_kJ_per_mol": -37.6, "centre": "Si2", "centre's_charge": 2.01, "centre's_neighbours": [{"atoms": "Si2–O5", "group": "OH, which leaves", "length_ang": 1.612, "bond_order": 0.79, "charge": -0.94, "hydrogen_bonds_accepted": 0}, {"atoms": "Si2–O1", "group": "OH", "length_ang": 1.641, "bond_order": 0.72, "charge": -0.89, "hydrogen_bonds_accepted": 1, "angle_from_the_leaving_atom": 108}, {"atoms": "Si2–O3", "group": "OH", "length_ang": 1.614, "bond_order": 0.8, "charge": -0.94, "hydrogen_bonds_accepted": 0, "angle_from_the_leaving_atom": 116}, {"atoms": "Si2–F4", "group": "F", "length_ang": 1.608, "bond_order": 0.62, "charge": -0.59, "hydrogen_bonds_accepted": 0, "angle_from_the_leaving_atom": 106}]}, {"point": "saddle 1", "what": "Between the two ends of its descents, Si2–F6 forms, H13 moves from F6 to O7 and H14 moves from O7 to O9.", "unstable_mode_per_cm": "188i", "that_mode_mostly_changes": ["Si2–F6", "F6–H13"], "free_energy_at_25_C_kJ_per_mol": {"ωB97M-V": 39.7, "PBE0-D3(BJ)": 39.8, "r²SCAN-D4": 32.2, "LC-ωPBE-D3(BJ)": 40.8, "CCSD(T)": 48.9, "ωB97M-V in C-PCM": 47.1}, "energy_without_thermal_terms_by_ωB97M-V_kJ_per_mol": -18.7, "centre": "Si2", "centre's_charge": 1.98, "centre's_neighbours": [{"atoms": "Si2–O5", "group": "OH, which leaves", "length_ang": 1.651, "bond_order": 0.71, "charge": -0.89, "hydrogen_bonds_accepted": 1}, {"atoms": "Si2–O1", "group": "OH", "length_ang": 1.639, "bond_order": 0.75, "charge": -0.91, "hydrogen_bonds_accepted": 0, "angle_from_the_leaving_atom": 118}, {"atoms": "Si2–O3", "group": "OH", "length_ang": 1.638, "bond_order": 0.75, "charge": -0.91, "hydrogen_bonds_accepted": 0, "angle_from_the_leaving_atom": 118}, {"atoms": "Si2–F4", "group": "F", "length_ang": 1.629, "bond_order": 0.57, "charge": -0.62, "hydrogen_bonds_accepted": 0, "angle_from_the_leaving_atom": 98}, {"atoms": "Si2–F6", "group": "F", "length_ang": 2.266, "bond_order": 0.18, "charge": -0.64, "hydrogen_bonds_accepted": 1, "angle_from_the_leaving_atom": 82}], "other_changing_bonds": [{"atoms": "F6–H13", "length_ang": 1.284, "bond_order": 0.29}, {"atoms": "O7–H13", "length_ang": 1.095, "bond_order": 0.54}, {"atoms": "O7–H14", "length_ang": 1.044, "bond_order": 0.62}, {"atoms": "O9–H14", "length_ang": 1.484, "bond_order": 0.22}]}, {"point": "intermediate 1", "what": "an adduct", "molecules": "SiH₃O₃F₂⁻ + H₃O⁺ + 2 H₂O", "free_energy_at_25_C_kJ_per_mol": {"ωB97M-V": 23.2, "PBE0-D3(BJ)": 24.2, "r²SCAN-D4": 15.7, "LC-ωPBE-D3(BJ)": 26.3, "CCSD(T)": 28.9, "ωB97M-V in C-PCM": 32.8}, "energy_without_thermal_terms_by_ωB97M-V_kJ_per_mol": -53.1, "centre": "Si2", "centre's_charge": 1.96, "centre's_neighbours": [{"atoms": "Si2–O5", "group": "OH, which leaves", "length_ang": 1.685, "bond_order": 0.67, "charge": -0.89, "hydrogen_bonds_accepted": 1}, {"atoms": "Si2–O1", "group": "OH", "length_ang": 1.667, "bond_order": 0.72, "charge": -0.92, "hydrogen_bonds_accepted": 0, "angle_from_the_leaving_atom": 122}, {"atoms": "Si2–O3", "group": "OH", "length_ang": 1.698, "bond_order": 0.64, "charge": -0.86, "hydrogen_bonds_accepted": 1, "angle_from_the_leaving_atom": 117}, {"atoms": "Si2–F4", "group": "F", "length_ang": 1.708, "bond_order": 0.5, "charge": -0.66, "hydrogen_bonds_accepted": 0, "angle_from_the_leaving_atom": 92}, {"atoms": "Si2–F6", "group": "F", "length_ang": 1.729, "bond_order": 0.46, "charge": -0.63, "hydrogen_bonds_accepted": 1, "angle_from_the_leaving_atom": 88}]}, {"point": "saddle 2", "what": "Between the two ends of its descents, H19 moves from O9 to O5.", "unstable_mode_per_cm": "341i", "that_mode_mostly_changes": ["O5–H19", "O9–H19"], "free_energy_at_25_C_kJ_per_mol": {"ωB97M-V": 19.3, "PBE0-D3(BJ)": 19.9, "r²SCAN-D4": 10.2, "LC-ωPBE-D3(BJ)": 19.8, "CCSD(T)": 25.2, "ωB97M-V in C-PCM": 25.6}, "energy_without_thermal_terms_by_ωB97M-V_kJ_per_mol": -38.5, "note": "By ωB97M-V, with the thermal terms, it lies under a neighbouring minimum, and so is no barrier from that side.", "centre": "Si2", "centre's_charge": 1.96, "centre's_neighbours": [{"atoms": "Si2–O5", "group": "OH, which leaves", "length_ang": 1.711, "bond_order": 0.6, "charge": -0.81, "hydrogen_bonds_accepted": 1}, {"atoms": "Si2–O1", "group": "OH", "length_ang": 1.668, "bond_order": 0.72, "charge": -0.92, "hydrogen_bonds_accepted": 0, "angle_from_the_leaving_atom": 121}, {"atoms": "Si2–O3", "group": "OH", "length_ang": 1.685, "bond_order": 0.67, "charge": -0.89, "hydrogen_bonds_accepted": 1, "angle_from_the_leaving_atom": 116}, {"atoms": "Si2–F4", "group": "F", "length_ang": 1.691, "bond_order": 0.49, "charge": -0.66, "hydrogen_bonds_accepted": 0, "angle_from_the_leaving_atom": 88}, {"atoms": "Si2–F6", "group": "F", "length_ang": 1.72, "bond_order": 0.49, "charge": -0.66, "hydrogen_bonds_accepted": 0, "angle_from_the_leaving_atom": 90}], "other_changing_bonds": [{"atoms": "O5–H19", "length_ang": 1.269, "bond_order": 0.36}, {"atoms": "O9–H19", "length_ang": 1.156, "bond_order": 0.47}], "other_imaginary_modes_counted_as_real_per_cm": ["66i", "26i"]}, {"point": "intermediate 2", "what": "an adduct", "molecules": "SiH₄O₃F₂ + 3 H₂O", "free_energy_at_25_C_kJ_per_mol": {"ωB97M-V": 12.4, "PBE0-D3(BJ)": 16.2, "r²SCAN-D4": 10.7, "LC-ωPBE-D3(BJ)": 15.6, "CCSD(T)": 13.7, "ωB97M-V in C-PCM": 13.8}, "energy_without_thermal_terms_by_ωB97M-V_kJ_per_mol": -52.3, "note": "It's the same molecule as intermediate 3, but for its conformer and any protons away from the centre, with a like group named as the one that leaves. So no saddle need be crossed between them.", "centre": "Si2", "centre's_charge": 1.98, "centre's_neighbours": [{"atoms": "Si2–O5", "group": "OH₂, which leaves", "length_ang": 1.845, "bond_order": 0.43, "charge": -0.73, "hydrogen_bonds_accepted": 0}, {"atoms": "Si2–O1", "group": "OH", "length_ang": 1.668, "bond_order": 0.69, "charge": -0.89, "hydrogen_bonds_accepted": 1, "angle_from_the_leaving_atom": 89}, {"atoms": "Si2–O3", "group": "OH", "length_ang": 1.655, "bond_order": 0.73, "charge": -0.92, "hydrogen_bonds_accepted": 0, "angle_from_the_leaving_atom": 86}, {"atoms": "Si2–F4", "group": "F", "length_ang": 1.693, "bond_order": 0.53, "charge": -0.64, "hydrogen_bonds_accepted": 0, "angle_from_the_leaving_atom": 177}, {"atoms": "Si2–F6", "group": "F", "length_ang": 1.634, "bond_order": 0.59, "charge": -0.6, "hydrogen_bonds_accepted": 0, "angle_from_the_leaving_atom": 86}]}, {"point": "saddle 3", "what": "Between the two ends of its descents, Si2–O5 breaks.", "unstable_mode_per_cm": "31i", "that_mode_mostly_changes": ["Si2–O5"], "free_energy_at_25_C_kJ_per_mol": {"ωB97M-V": 17.4, "PBE0-D3(BJ)": 25.6, "r²SCAN-D4": 18.9, "LC-ωPBE-D3(BJ)": 27.4, "CCSD(T)": 17.0, "ωB97M-V in C-PCM": 19.2}, "energy_without_thermal_terms_by_ωB97M-V_kJ_per_mol": -46.1, "centre": "Si2", "centre's_charge": 2.01, "centre's_neighbours": [{"atoms": "Si2–O5", "group": "OH₂, which leaves", "length_ang": 2.341, "bond_order": 0.2, "charge": -0.77, "hydrogen_bonds_accepted": 0}, {"atoms": "Si2–O1", "group": "OH", "length_ang": 1.615, "bond_order": 0.8, "charge": -0.93, "hydrogen_bonds_accepted": 0, "angle_from_the_leaving_atom": 87}, {"atoms": "Si2–O3", "group": "OH", "length_ang": 1.633, "bond_order": 0.76, "charge": -0.91, "hydrogen_bonds_accepted": 0, "angle_from_the_leaving_atom": 81}, {"atoms": "Si2–F4", "group": "F", "length_ang": 1.633, "bond_order": 0.57, "charge": -0.62, "hydrogen_bonds_accepted": 0, "angle_from_the_leaving_atom": 174}, {"atoms": "Si2–F6", "group": "F", "length_ang": 1.614, "bond_order": 0.61, "charge": -0.59, "hydrogen_bonds_accepted": 0, "angle_from_the_leaving_atom": 79}]}, {"point": "the products' complex", "molecules": "SiH₂O₂F₂ + 4 H₂O", "free_energy_at_25_C_kJ_per_mol": {"ωB97M-V": 0.2, "PBE0-D3(BJ)": -3.1, "r²SCAN-D4": -5.3, "LC-ωPBE-D3(BJ)": 4.6, "CCSD(T)": -1.7, "ωB97M-V in C-PCM": -2.1}, "energy_without_thermal_terms_by_ωB97M-V_kJ_per_mol": -59.1, "centre": "Si2", "centre's_charge": 2.06, "centre's_neighbours": [{"atoms": "Si2–O5", "group": "OH₂, which leaves", "length_ang": 3.706, "bond_order": 0, "charge": -0.77, "hydrogen_bonds_accepted": 1}, {"atoms": "Si2–O1", "group": "OH", "length_ang": 1.609, "bond_order": 0.8, "charge": -0.93, "hydrogen_bonds_accepted": 1}, {"atoms": "Si2–O3", "group": "OH", "length_ang": 1.599, "bond_order": 0.83, "charge": -0.94, "hydrogen_bonds_accepted": 0}, {"atoms": "Si2–F4", "group": "F", "length_ang": 1.602, "bond_order": 0.63, "charge": -0.58, "hydrogen_bonds_accepted": 0}, {"atoms": "Si2–F6", "group": "F", "length_ang": 1.604, "bond_order": 0.63, "charge": -0.59, "hydrogen_bonds_accepted": 0}]}], "barrier": {"at_25_C_kJ_per_mol": {"ωB97M-V": 39.7, "PBE0-D3(BJ)": 39.8, "r²SCAN-D4": 32.2, "LC-ωPBE-D3(BJ)": 40.8, "CCSD(T)": 48.9, "ωB97M-V in C-PCM": 47.1}, "range_over_the_methods_kJ_per_mol": 16.7, "that_range_as_percent_of_ωB97M-V's_barrier": 42, "by_ωB97M-V_it_runs": "from the separate reactants to saddle 1", "its_parts_by_ωB97M-V_kJ_per_mol": {"energy_in_a_vacuum": 3.7, "the_continuum": -22.5, "zero_point_energy": 7.6, "thermal_enthalpy": -2.0, "minus_T_times_entropy": 52.8}, "the_same_rise_by_the_structures'_B3LYP-D4_kJ_per_mol": 39.5}, "rates": [{"celsius": 25, "barrier_by_ωB97M-V_kJ_per_mol": 39.7, "log10_of_the_rate_per_second_with_1_mol_per_L_of_etchant": {"ωB97M-V": 5.8, "PBE0-D3(BJ)": 5.8, "r²SCAN-D4": 7.2, "LC-ωPBE-D3(BJ)": 5.6, "CCSD(T)": 4.2, "ωB97M-V in C-PCM": 4.5}, "log10_of_the_dilute_rate_constant_from_the_separate_reactants_by_ωB97M-V_L_per_mol_s": 5.8}, {"celsius": 80, "barrier_by_ωB97M-V_kJ_per_mol": 50.0, "log10_of_the_rate_per_second_with_1_mol_per_L_of_etchant": {"ωB97M-V": 5.5, "PBE0-D3(BJ)": 5.5, "r²SCAN-D4": 6.6, "LC-ωPBE-D3(BJ)": 5.3, "CCSD(T)": 4.1, "ωB97M-V in C-PCM": 4.4}}], "another_path": {"mechanism": "associative: the centre takes a new group, and the bond breaks afterwards", "points": ["the reactants' complex", {"point": "saddle 4", "what": "Between the two ends of its descents, Si2–F6 forms, H13 moves from F6 to O9, H17 moves from O8 to O1 and H19 moves from O9 to O8.", "unstable_mode_per_cm": "219i", "that_mode_mostly_changes": ["Si2–F6", "F6–H13"], "free_energy_at_25_C_kJ_per_mol": {"ωB97M-V": 44.4, "PBE0-D3(BJ)": 45.8, "r²SCAN-D4": 37.4, "LC-ωPBE-D3(BJ)": 46.6, "CCSD(T)": 52.9, "ωB97M-V in C-PCM": 52.5}, "energy_without_thermal_terms_by_ωB97M-V_kJ_per_mol": -11.1, "centre": "Si2", "centre's_charge": 1.97, "centre's_neighbours": [{"atoms": "Si2–O5", "group": "OH, which leaves", "length_ang": 1.643, "bond_order": 0.74, "charge": -0.92, "hydrogen_bonds_accepted": 0}, {"atoms": "Si2–O1", "group": "OH", "length_ang": 1.644, "bond_order": 0.72, "charge": -0.91, "hydrogen_bonds_accepted": 1, "angle_from_the_leaving_atom": 118}, {"atoms": "Si2–O3", "group": "OH", "length_ang": 1.643, "bond_order": 0.74, "charge": -0.92, "hydrogen_bonds_accepted": 0, "angle_from_the_leaving_atom": 120}, {"atoms": "Si2–F4", "group": "F", "length_ang": 1.644, "bond_order": 0.56, "charge": -0.62, "hydrogen_bonds_accepted": 0, "angle_from_the_leaving_atom": 97}, {"atoms": "Si2–F6", "group": "F", "length_ang": 2.209, "bond_order": 0.2, "charge": -0.62, "hydrogen_bonds_accepted": 1, "angle_from_the_leaving_atom": 81}], "other_changing_bonds": [{"atoms": "F6–H13", "length_ang": 1.251, "bond_order": 0.31}, {"atoms": "O8–H19", "length_ang": 1.532, "bond_order": 0.19}, {"atoms": "O9–H13", "length_ang": 1.116, "bond_order": 0.51}, {"atoms": "O9–H19", "length_ang": 1.031, "bond_order": 0.64}], "other_imaginary_modes_counted_as_real_per_cm": ["53i"]}, {"point": "intermediate 3", "what": "an adduct", "molecules": "SiH₄O₃F₂ + 3 H₂O", "free_energy_at_25_C_kJ_per_mol": {"ωB97M-V": 11.6, "PBE0-D3(BJ)": 15.5, "r²SCAN-D4": 9.9, "LC-ωPBE-D3(BJ)": 14.8, "CCSD(T)": 12.8, "ωB97M-V in C-PCM": 13.2}, "energy_without_thermal_terms_by_ωB97M-V_kJ_per_mol": -52.6, "note": "It's the same molecule as intermediate 2, but for its conformer and any protons away from the centre, with a like group named as the one that leaves. So no saddle need be crossed between them.", "centre": "Si2", "centre's_charge": 1.98, "centre's_neighbours": [{"atoms": "Si2–O5", "group": "OH, which leaves", "length_ang": 1.655, "bond_order": 0.73, "charge": -0.92, "hydrogen_bonds_accepted": 0}, {"atoms": "Si2–O1", "group": "OH₂", "length_ang": 1.847, "bond_order": 0.43, "charge": -0.73, "hydrogen_bonds_accepted": 0, "angle_from_the_leaving_atom": 86}, {"atoms": "Si2–O3", "group": "OH", "length_ang": 1.669, "bond_order": 0.69, "charge": -0.89, "hydrogen_bonds_accepted": 1, "angle_from_the_leaving_atom": 123}, {"atoms": "Si2–F4", "group": "F", "length_ang": 1.634, "bond_order": 0.59, "charge": -0.6, "hydrogen_bonds_accepted": 0, "angle_from_the_leaving_atom": 121}, {"atoms": "Si2–F6", "group": "F", "length_ang": 1.692, "bond_order": 0.53, "charge": -0.64, "hydrogen_bonds_accepted": 0, "angle_from_the_leaving_atom": 94}]}, "intermediate 2", "saddle 3", "the products' complex"], "barrier_at_25_C_kJ_per_mol": {"ωB97M-V": 44.4, "PBE0-D3(BJ)": 45.8, "r²SCAN-D4": 37.4, "LC-ωPBE-D3(BJ)": 46.6, "CCSD(T)": 52.9, "ωB97M-V in C-PCM": 52.5}}, "net_reaction": {"about": "That bond's reaction with the neutral reagent, between separate molecules in the continuum with no explicit water, each at 1 mol/L but for water, which is pure. Against eight measured equilibria, ωB97M-V's net reactions are 28 kJ/mol (109%) too favourable for the four in which HF replaces a borate's OH, and 6 (47%) off on average for the rest. Against the NBS tables (Wagman et al., J. Phys. Chem. Ref. Data 11, Suppl. 2, 1982), ωB97M-V in SMD hydrates a lone HF 14 kJ/mol (43%) too weakly, and a water 4 kJ/mol (16%) too strongly, which by itself makes the side with HF too high.", "smiles": "F + O[Si](O)(O)F >> O + O[Si](O)(F)F", "free_energy_at_25_C_kJ_per_mol": {"ωB97M-V": -28.8, "PBE0-D3(BJ)": -27.6, "r²SCAN-D4": -31.4, "LC-ωPBE-D3(BJ)": -27.3, "CCSD(T)": -30.2, "ωB97M-V in C-PCM": -26.2}, "energy_without_thermal_terms_by_ωB97M-V_kJ_per_mol": -37.9}, "other_saddles_or_held_points": {"about": "These are the structures' own B3LYP-D4 energies, with no thermal terms, above the reactants' complex. None is on the paths above.", "list": [{"between": ["the reactants' complex", "intermediate 2"], "is_a_saddle": true, "energy_kJ_per_mol": 39.1, "changing_bonds_ang": ["Si–F 2.21", "F–H 1.25", "O–H 1.52", "O–H 1.03", "O–H 1.11"]}]}, "starts_in_the_search": 9379, "series": ["Si–OH, with OH or F on the centre, in which what changes is the number of F groups on the centre", "Si(OH)₂F–OH with each etchant"], "structures_ang": {"the separate cluster": ["O -1.087 -1.129 0.441", "Si -0.142 0.113 -0.001", "O 1.451 -0.195 -0.054", "O -0.678 0.520 -1.471", "F -0.366 1.325 1.038", "H -0.945 -1.585 1.284", "H 1.980 -0.239 0.757", "H -0.212 1.190 -1.994"], "the reactants' complex": ["O -1.213 1.334 -1.325", "Si 0.008 1.959 -0.423", "O -0.318 1.991 1.158", "F 0.192 3.500 -0.847", "O 1.368 1.213 -0.861", "F -1.204 -0.196 2.231", "O -1.272 -1.455 -1.561", "O 2.292 -0.947 0.472", "O -0.244 -1.837 0.851", "H -2.115 1.665 -1.188", "H -0.674 1.174 1.606", "H 1.721 0.432 -0.362", "H -0.747 -1.003 1.572", "H -1.331 -0.474 -1.576", "H -2.185 -1.767 -1.657", "H 2.783 -0.741 1.284", "H 2.884 -1.515 -0.049", "H 0.710 -1.588 0.738", "H -0.656 -1.745 -0.062"], "saddle 1": ["O -0.005 -1.903 -0.352", "Si -1.237 -1.051 -1.018", "O -1.582 -1.268 -2.604", "F -2.469 -1.902 -0.377", "O -1.609 0.411 -0.347", "F 0.462 0.156 -1.909", "O 2.034 1.226 -0.480", "O -1.009 0.678 2.367", "O 1.640 0.497 1.908", "H 0.884 -1.620 -0.610", "H -0.958 -0.840 -3.211", "H -1.082 1.153 -0.680", "H 1.306 0.750 -1.146", "H 1.859 0.926 0.505", "H 1.916 2.190 -0.521", "H -1.392 -0.058 2.869", "H -1.345 0.565 1.450", "H 1.920 -0.424 2.029", "H 0.668 0.515 2.127"], "intermediate 1": ["O -1.143 0.662 -2.852", "Si -1.010 0.614 -1.191", "O -1.379 -0.795 -0.319", "F -2.625 1.153 -1.060", "O -0.442 1.924 -0.298", "F 0.620 0.047 -1.304", "O 0.595 1.184 2.157", "O 2.181 -1.714 0.066", "O 0.214 -1.298 1.657", "H -0.338 0.390 -3.316", "H -2.315 -0.862 -0.072", "H 0.302 1.542 1.282", "H -1.137 2.562 -0.075", "H 0.411 -0.332 1.967", "H 1.532 1.423 2.236", "H 2.231 -2.596 -0.335", "H 1.740 -1.144 -0.600", "H 1.049 -1.583 1.135", "H -0.486 -1.176 0.922"], "saddle 2": ["O -0.109 3.005 0.062", "Si -0.007 1.363 0.338", "O 0.343 0.704 1.849", "F 1.650 1.413 0.005", "O -0.176 0.243 -0.945", "F -1.697 1.265 0.640", "O 1.914 -1.549 1.525", "O -2.551 -0.830 -1.537", "O 1.489 -1.516 -1.026", "H -1.003 3.360 0.169", "H -0.441 0.507 2.382", "H -1.088 -0.116 -1.132", "H 2.833 -1.366 1.776", "H 1.408 -0.732 1.761", "H -3.262 -0.438 -1.005", "H 1.086 -2.349 -1.325", "H -2.805 -0.651 -2.456", "H 1.729 -1.629 -0.039", "H 0.686 -0.684 -1.043"], "intermediate 2": ["O -1.441 0.438 -0.167", "Si -0.700 -0.252 -1.492", "O -0.392 -1.876 -1.596", "F -2.143 -0.354 -2.370", "O 0.921 -0.121 -0.621", "F -0.073 0.788 -2.585", "O -0.973 -0.267 2.467", "O 1.258 -1.503 1.549", "O 1.726 2.300 -0.006", "H -2.396 0.571 -0.274", "H -1.088 -2.387 -2.034", "H 1.074 -0.708 0.195", "H 1.230 0.810 -0.391", "H -0.771 0.527 2.986", "H -1.166 0.061 1.558", "H 1.092 -2.453 1.442", "H 0.465 -1.145 2.027", "H 2.380 2.632 -0.643", "H 0.997 2.939 -0.045"], "saddle 3": ["O -0.741 -1.231 1.261", "Si -0.851 0.154 2.085", "O -2.089 1.204 1.902", "F -1.319 -0.453 3.526", "O -0.147 1.225 0.126", "F 0.553 0.792 2.558", "O 2.366 0.250 -0.598", "O 0.416 -1.614 -1.160", "O -1.515 0.152 -2.016", "H -0.336 -1.314 0.361", "H -2.042 1.804 1.145", "H 0.781 0.988 -0.094", "H -1.345 0.538 -2.888", "H 2.890 0.700 -1.280", "H 2.995 0.044 0.112", "H 0.698 -2.521 -1.357", "H 1.237 -1.077 -1.072", "H -0.884 -0.598 -1.938", "H -0.667 0.957 -0.671"], "the products' complex": ["O 1.044 -0.423 -1.388", "Si 0.509 0.946 -2.042", "O -0.939 1.449 -1.588", "F 0.480 0.847 -3.641", "O -1.705 1.368 0.900", "F 1.644 2.044 -1.755", "O 2.219 -0.271 1.205", "O -0.355 -0.758 1.952", "O -0.610 -2.158 -0.384", "H 0.382 -1.123 -1.069", "H -1.242 1.409 -0.623", "H -2.658 1.202 0.976", "H 2.534 0.630 1.376", "H 1.984 -0.280 0.254", "H -1.269 0.601 1.349", "H -0.463 -1.065 2.864", "H 0.611 -0.563 1.831", "H -0.656 -1.767 0.523", "H -1.509 -2.087 -0.742"], "saddle 4": ["O 0.599 -0.552 -0.044", "Si 1.022 1.020 -0.268", "O -0.094 1.988 -0.987", "F 2.018 0.873 -1.567", "O 2.135 1.675 0.749", "F -0.267 1.352 1.495", "O 2.007 -2.476 -1.283", "O -1.973 -1.415 -0.124", "O -2.403 0.348 1.662", "H 1.148 -1.228 -0.528", "H -0.799 2.302 -0.402", "H 1.794 1.869 1.635", "H -1.407 0.847 1.601", "H 2.186 -2.270 -2.214", "H 2.886 -2.579 -0.884", "H -2.364 -1.219 -0.990", "H -1.019 -1.151 -0.196", "H -3.091 0.991 1.415", "H -2.374 -0.375 0.928"], "intermediate 3": ["O 0.691 -0.732 -0.547", "Si 1.247 -0.094 1.095", "O -0.326 0.356 1.421", "F 1.639 -1.640 1.447", "O 2.291 0.869 0.244", "F 1.813 0.427 2.602", "O -1.854 1.853 -0.347", "O -0.159 0.996 -2.284", "O -1.160 -2.594 -0.506", "H 0.413 -0.052 -1.250", "H -0.452 0.732 2.306", "H 2.836 1.451 0.794", "H -0.010 -1.454 -0.529", "H -1.390 1.299 0.323", "H -2.743 1.473 -0.419", "H 0.487 1.689 -2.492", "H -0.829 1.424 -1.691", "H -0.784 -3.488 -0.458", "H -1.709 -2.514 0.290"]}, "run_times": ["search by a learned potential (OrbMol-v2) plus a model of solvation, 3 runs (11 to 19 atoms): 125 to 1,189 s each on 16 vCPUs (AMD EPYC).", "convergence of saddles, with the descents to their ends, by B3LYP-D4 in C-PCM water, in PySCF, 5 runs (19 atoms): 211 to 396 s each on 8 vCPUs (AMD EPYC, Intel Xeon).", "relaxation of the lowest candidates by B3LYP-D4 in C-PCM water, in PySCF, 6 runs (19 atoms): 148 to 320 s each on 8 vCPUs (AMD EPYC, Intel Xeon).", "vibrations by B3LYP-D4 in C-PCM water, in PySCF, 9 runs (19 atoms): 192 to 377 s each on 16 vCPUs (AMD EPYC, Intel Xeon).", "def2-TZVPD single points in PySCF, in four functionals in SMD water, and in ωB97M-V also in C-PCM and a vacuum, 17 runs (2 to 19 atoms): 11 to 398 s each on 4 vCPUs (AMD EPYC, Intel Xeon).", "search by a learned potential (OrbMol-v2) plus a model of solvation, 4 runs (2 to 8 atoms): 10 to 142 s each on 4 vCPUs (AMD EPYC).", "relaxation of the lowest candidates by B3LYP-D4 in C-PCM water, in PySCF, 9 runs (2 to 11 atoms): 12 to 117 s each on 4 vCPUs (AMD EPYC, Intel Xeon).", "vibrations by B3LYP-D4 in C-PCM water, in PySCF, 6 runs (2 to 11 atoms): 7 to 113 s each on 4 vCPUs (AMD EPYC, Intel Xeon)."]}